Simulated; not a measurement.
{"formula": "C2H7N4NaO2", "space_group": "Pnma", "property": "lattice thermal conductivity", "of": {"temperature_K": 300}, "method": {"name": "harmonic phonons by finite displacements in r²SCAN+rVV10", "program": "Our DFT code for the forces and phonopy 4.13 for the interpolation, with our own scripts for the force constants and sums", "known_error": "In our tests of r²SCAN, 11 of 136 crystals with a measured structure had an imaginary mode, and in 7 crystals whose lowest mode was at 20i to 73i cm⁻¹, VASP's lay within 9 cm⁻¹ of it."}, "notes": ["Wavevectors q are in the reciprocal axes of the conventional cell.", "The remaining notes are on the crystal's structure and ground state.", "The gap in r²SCAN+rVV10 is typically 20 to 30% too narrow, by our tests."], "caution": "Some of these results are doubtful; see the notes after them.", "values": {"conductivity_W_per_m_K": null}, "structure": {"cell": {"a": 6.833, "b": 6.748, "c": 12.01}, "sites": [["Na", "4c", 0.1331, 0.25, 0.2241], ["C", "4c", 0.1182, 0.25, 0.518], ["C", "4c", 0.3339, 0.25, 0.5282], ["O", "8d", 0.1263, 0.5098, 0.7796], ["N", "4c", 0.0169, 0.25, 0.4228], ["N", "4c", 0.3163, 0.25, 0.938], ["N", "4c", 0.3284, 0.25, 0.0469], ["N", "4c", 0.4974, 0.25, 0.8946], ["H", "4c", 0.3751, 0.25, 0.6157], ["H", "8d", 0.0777, 0.0789, 0.7212], ["H", "8d", 0.1028, 0.6197, -0.0115], ["H", "8d", 0.1755, 0.0778, 0.8379]], "relaxed_in": "r²SCAN+rVV10", "starting_structure": "a measured one from the Crystallography Open Database"}, "ground_state": {"method": "r²SCAN+rVV10", "program": "our DFT code", "energy_above_hull_meV_per_atom": 155, "magnetic_order": "none"}, "notes_on_the_results": {"notes": ["No conductivity was calculated, since the Boltzmann equation needs every phonon to be real.", "There are imaginary modes at 8 of the 8 wavevectors that were calculated. The lowest calculated mode is 99i cm⁻¹ at q = (0, 0, 1/2). It has 95% of its kinetic energy on H. H moves furthest. So the crystal would distort at 0 K, unless zero-point motion prevents it. Heat can make such a structure stable, which harmonic phonons can't show.", "The remaining notes are on the crystal's structure and ground state.", "Its volume ends 7% smaller than in the measured structure from which it began. The calculation leaves out thermal and zero-point expansion."]}, "run_times": {"this_property": ["Our DFT code, r²SCAN+rVV10 single point, 237 runs: from 10 s (64 atoms, 32 k-points) to 86 s (128 atoms, 16 k-points) on 16 vCPUs, summing to 2.3 h.", "Our DFT code, r²SCAN DFPT permittivity and Born charges with their ground state (64 atoms, 18 k-points, further k-points of its own for the field's response): 24 s on 16 vCPUs (Intel Xeon).", "phonopy, phonon spectrum and thermal properties from given force constants (64 atoms): 53 s on 4 vCPUs (Intel Xeon).", "phonopy, phonon density of states from given force constants (64 atoms): 5 s on 4 vCPUs (Intel Xeon).", "Together these used 37 vCPU-hours."]}}